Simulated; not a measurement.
{"formula": "AgTaO3", "space_group": "R-3c", "property": "point defect", "of": {"defect": "Ta vacancy"}, "method": {"name": "HSE06 supercell at one k-point, with the atoms held where r²SCAN left them after a search in PBEsol, and corrected for its size", "program": "VASP 6.6.1, with our DFT code for the band gap and the permittivities, and pydefect 0.10.1 for the correction"}, "notes": ["Each charge's spin was chosen at a k-point that splits degenerate levels, and in PBEsol unless another came close there, so a higher one may be the true one.", "The remaining notes are on the crystal's structure and ground state.", "r²SCAN puts Cu's and Ag's filled d levels too high, so such a compound's gap is typically 0.8 to 1.5 eV too narrow, and can close."], "caution": "Some of these results are doubtful; see the notes after them.", "values": {"host_band_gap_eV": 3.37, "stable_charges": null, "transition_levels": [{"charges": "+3/-3", "above_valence_band_eV": 0.91, "below_conduction_band_eV": 2.46}, {"charges": "-3/-4", "above_valence_band_eV": 1.05, "below_conduction_band_eV": 2.33}, {"charges": "-4/-5", "above_valence_band_eV": null, "below_conduction_band_eV": null}]}, "structure": {"cell": {"a": 5.522, "c": 13.763}, "sites": [["Ag", "6a", 0, 0, 0.25], ["Ta", "6b", 0, 0, 0], ["O", "18e", 0.442, 0, 0.25]], "relaxed_in": "r²SCAN", "starting_structure": "a calculated one from the Materials Project"}, "ground_state": {"method": "r²SCAN", "program": "our DFT code", "energy_above_hull_meV_per_atom": 0, "magnetic_order": "none"}, "notes_on_the_results": {"notes": ["Charges from +3 to −5 were calculated, in a supercell of 60 atoms whose images lie 9.6 Å apart. There, at one mean-value k-point, away from Γ, VASP relaxed 65 defect structures with PBEsol, and then, with r²SCAN, the best at each charge that the defect held. A relaxation stops, often at its first step in the second functional, once it is predicted to gain under 4 meV more in the first or 8 meV in the second, and that gain is counted. One that runs out of steps may have up to 50 meV left. The size correction (after Kumagai and Oba) uses a static permittivity taken as over 200. In our DFT code's perturbation theory with r²SCAN a polar vibration is too near zero in frequency to fix the permittivity, and that vibration is taken as real and very soft.", "VASP then ran HSE06 on ten of the defect's structures and on the perfect cell, with the atoms held. Those are the states that were stable in r²SCAN or might become so, and the hybrid hasn't tested any other charge. The valence-band top is the perfect cell's highest level, moved by r²SCAN's step from its k-point to the true top, and the gap of 3.4 eV is HSE06's by our DFT code. These values leave out spin–orbit coupling, which narrows the ground state's gap by 0.06 eV.", "A hybrid can put a charge's structures and spins in another order than r²SCAN does, and tends to favour bonds between anions. So any other one that r²SCAN had relaxed was to be repeated too, if by r²SCAN's differences of energy it would come within 0.2 eV of being stable in HSE06, or within 0.8 eV where it has more such bonds than r²SCAN's choice. That added one run, at a charge of −2, but that changes none of the stable states.", "The level (+3/−3) lies 0.91 eV above the valence-band top and 2.46 eV below the conduction-band bottom. (−3/−4) lies 1.05 eV above the valence-band top and 2.33 eV below the conduction-band bottom.", "At a charge of −5, its 6 nearest O (at first 1.99 Å away) move about 0.2 Å outwards. At a charge of −4, with one unpaired electron and 62% of the atoms' spin on one Ag and one O, its 6 nearest O (at first 1.99 Å away) move about 0.2 Å outwards. At a charge of −3, with two unpaired electrons and 59% of the atoms' spin on two Ag and two O, its 6 nearest O (at first 1.99 Å away) move about 0.2 Å outwards. At a charge of +3, with four unpaired electrons and 68% of the atoms' spin on four O and four Ag, its 6 nearest O (at first 1.99 Å away) move about 0.15 Å outwards.", "At a charge of +3, HSE06 leaves a force of 0.7 eV/Å, net of any in the perfect cell, on an atom, so that state might gain up to some tenths of an eV by relaxing.", "At a charge of −3 or above, the vacancy's holes can bond the anions around it in many ways. So further starting structures brought those anions together, or moved one towards the empty site. The most promising new structures, if any, were also relaxed in r²SCAN, and count where it finds them clearly lower. A still lower one isn't ruled out. At a charge of −5 the correction for the cell's size is 1.4 eV. It takes the charge as a point, and hasn't been tested here at so high a charge, so what rests on that state is less sure than usual.", "In r²SCAN another spin lay about as low at a charge of −1. The hybrid wasn't run with that spin, so such a charge may be more stable than it seems here.", "The charge −4 is stable by only 0.04 eV, which is within this method's error, so it may not be stable at all. In such a compound of Ta, HSE06's gap may be too wide as well as too narrow, and the levels' depths err with it.", "Separate calculations, on this crystal or similar ones, suggest that, at a charge of 0, −2, −3, −4 or −5, the vacancy may have a lower structure than this search found, in which an atom of another element has left its own site for the empty one. So the values that this is estimated to change most aren't given, and others may be off by some tenths of an eV. The other values and notes are for the structures that were found, which may persist behind a barrier that wasn't calculated."], "on_the_method": {"known_error": "This sort of defect wasn't checked systematically, but donors' levels deeper than 0.1 eV were 0.3 eV from measured ones on average, and anion vacancies' 0.5 eV."}}, "run_times": {"this_property": ["Our DFT code, HSE06 single point with band energies (10 atoms, 4×4×4 k-mesh, bands at 2 k-points): 22 s on 16 vCPUs (AMD EPYC).", "Our DFT code, r²SCAN single point with band energies (10 atoms, 196 k-points, bands at 4 k-points): 9 s on 4 vCPUs (AMD EPYC).", "Our DFT code, r²SCAN DFPT Γ-point phonons, permittivity and Born charges with their ground state (10 atoms, 5×5×5 k-mesh, further k-points of its own for the field's response): 20 s on 16 vCPUs (AMD EPYC).", "Our DFT code, r²SCAN DFPT Γ-point phonons with their ground state (10 atoms, 8×8×8 k-mesh): 35 s on 16 vCPUs (AMD EPYC).", "pydefect, finite-size charge corrections, 92 runs: 1 to 4 s each on 4 vCPUs, summing to 3.3 min.", "Its runs, timed or not, include those on the perfect crystal, and the semilocal search for the defect's structures."]}}